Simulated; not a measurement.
{"formula": "Ca0.5Bi1.5Ru2O7", "space_group": "Fd-3m", "property": "random alloy", "of": {"alloy": "(Ca1-xBix)2Ru2O7", "x": 0.75}, "method": {"name": "r²SCAN on a special quasirandom cell of 88 atoms, at 0 K and without the entropy of mixing", "program": "The DFT code, and icet 4.0 for the arrangement", "known_error": "We have no test on such alloys, and in our tests on eight alloys of two metals, the mixing energy missed the measured or fitted one by 17 meV per atom on average, and by 48 in Cu–Au."}, "notes": ["In our tests two codes' mixing energies differed by up to 1.3 meV per atom, which here would be 0.04 eV in the interaction parameter.", "In our tests on metals, r²SCAN made strong magnets' moments 14% too large on average, and gave moments to many that have no magnetic order, which can also shift a mixing energy.", "Without a U, r²SCAN's gap in a compound with moments on an open d shell can be several times too narrow, or missing.", "Spin–orbit coupling is left out, though it is strong on Ru, and can change or remove the moments, and with them the order and any gap.", "The cell holds only 4 Ca atoms, so it is a rough stand-in for a random alloy.", "The distances are means over each shared site's 8 nearest atoms."], "values": {"mixing_energy_meV_per_atom": -35.4, "interaction_parameter_eV_per_shared_site": -1.038, "formation_energy_eV_per_atom": -1.449, "net_spin_moment_μB_per_atom": null, "mean_sizes_of_spin_moments_in_atomic_spheres_μB": {"Ru": 1.08}, "density_g_per_cm3": 7.87, "volume_Å3_per_atom": 12.42, "volume_above_vegards_law_percent": 0.1, "mean_nearest_neighbour_distances_Å": {"Ca–O": 2.49, "Bi–O": 2.48}}, "structure": {"origin_choice": 2, "cell": {"a": 10.301}, "sites": [[{"Ca": 0.25, "Bi": 0.75}, "16c", 0, 0, 0], ["Ru", "16d", 0.5, 0.5, 0.5], ["O", "8a", 0.125, 0.125, 0.125], ["O", "48f", 0.4245, 0.125, 0.125]], "relaxed_in": "r²SCAN", "starting_structure": "one between the relaxed Ca2Ru2O7 and Bi2Ru2O7, both begun in the structure of Ca2Ru2O7, which is a calculated one from the Materials Project"}, "ground_state": {"method": "r²SCAN", "program": "dft", "energy_above_hull_meV_per_atom": 0}, "notes_on_the_results": {"notes": ["The cell has no gap in r²SCAN, so HSE06 wasn't run.", "By a learned potential, Bi2Ru2O7 would distort in this structure and gain 2 meV per atom. Its energy and volume leave that out, while the alloy's cell was free to distort, so the mixing energy may be too low, and the departure from Vegard's law may be the distortion's.", "Among measured and predicted phases the hull is of CaBi3Ru4O14 (C2), and lies 38 meV per atom below the end members in this structure, from which the mixing energy is taken.", "The mixing energy takes the end members on the cell's own k-points, and would be −35.4 meV per atom with them on their usual meshes. In our tests on small cells of metals, the k-points left errors of up to 4 meV per atom in the mixing energy.", "The cell's spins were started in the antiferromagnetic order that was found for Bi2Ru2O7. No other start was tried, so a lower state may exist, and a real alloy's spins may be disordered. The mixing energy is taken from each end member's own lowest state, which for Ca2Ru2O7 is antiferromagnetic.", "The structure is the supercell's average, in Ca2Ru2O7's symmetry, and the atoms lie up to 0.19 Å from its sites. A learned potential took the relaxation's first steps, and DFT finished it.", "The formation energy is relative to rhombohedral Bi, fcc Ca, hcp Ru and O₂ molecules.", "Another structure of this formula, one built by analogy with a form of NdBi₃Ru₄O₁₄, in space group C2, lies 3 meV per atom below the crystal, which counts as a tie, and has nearly the same volume.", "The cell's net moment of 0.01 μB per atom doesn't count as a value, since it may depend on this one arrangement, and on how its spins were started."]}, "run_times": {"this_property": ["r²SCAN single point, 4 runs (22 atoms): from 7 s (5×5×5 k-mesh, light settings) to 15 s (4×4×4 k-mesh, spin-polarised) on 4 vCPUs (AMD EPYC), summing to 46 s.", "r²SCAN single point, 9 runs (spin-polarised): from 14 s (22 atoms, 5×5×5 k-mesh, light settings) to 30 s (44 atoms, 245 k-points) on 16 vCPUs, summing to 3.0 min.", "r²SCAN relaxation, 3 runs (spin-polarised): from 15 s (22 atoms, 6×6×6 k-mesh, 5 steps) to 71 s (44 atoms, 72 k-points, 6 steps) on 16 vCPUs (AMD EPYC), summing to 2.5 min.", "r²SCAN single point with band energies, 3 runs (44 atoms, 72 k-points, spin-polarised): from 40 s (bands at 7 k-points) to 1.7 min (bands at 32 k-points) on 16 vCPUs, summing to 3.4 min.", "The learned potential PET-MAD, first guess at the structure, which DFT may not use (22 atoms): 12 s on 4 vCPUs (Intel Xeon).", "r²SCAN single point, 11 runs (22 atoms): from 8 s (128 k-points, light settings) to 22 s (4×4×4 k-mesh, spin-polarised) on 4 vCPUs (AMD EPYC), summing to 2.6 min.", "r²SCAN single point, 9 runs (spin-polarised): from 10 s (22 atoms, 5×5×5 k-mesh, light settings) to 11 min (88 atoms, 100 k-points) on 16 vCPUs, summing to 17 min.", "r²SCAN relaxation, 7 runs (spin-polarised): from 12 s (22 atoms, 5×5×5 k-mesh, 5 steps) to 6.7 min (88 atoms, 45 k-points, 3 steps) on 16 vCPUs (AMD EPYC), summing to 9.0 min.", "r²SCAN relaxation, 2 runs (22 atoms, 4×4×4 k-mesh): 12 s (2 steps) and 15 s (6 steps) on 4 vCPUs (AMD EPYC).", "r²SCAN single point with band energies (22 atoms, 432 k-points, bands at 153 k-points, spin-polarised): 52 s on 16 vCPUs (AMD EPYC).", "The learned potential PET-OMat, relaxations of the shaken end members, with the choice of their supercell (88 atoms): 50 s on 4 vCPUs (Intel Xeon).", "icet and the learned potential PET-OMat, search for a special quasirandom structure, and its relaxation to start DFT from (88 atoms): 29 s on 4 vCPUs (Intel Xeon).", "r²SCAN relaxation, unconverged (88 atoms, 45 k-points, spin-polarised, 6 steps): 17 min on 16 vCPUs (AMD EPYC).", "Together these used 14 vCPU-hours.", "Its runs, timed or not, include those on its pure end members."]}}